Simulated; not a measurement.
{"formula": "Li3NdBi2", "space_group": "P-3m1", "property": "plasma frequency and Fermi velocity", "method": {"name": "r²SCAN", "program": "Our DFT code and BoltzTraP2 26.3.1", "known_error": "In our tests on 28 metals, its plasma frequencies missed the measured ones by 13% in the median and were mostly too high, most of all in the magnets Fe and FeSn, at 1.7 and 2.6 times the measured."}, "notes": ["BoltzTraP2 interpolated the bands from 506 irreducible k-points. The sums over the Fermi surface are at 300 K, without spin–orbit coupling. The plasma frequency is Drude's, unscreened. All electrons are taken to have one mean free path λ, which isn't calculated. Correlations that make electrons heavier are left out.", "The remaining notes are on the crystal's structure and ground state.", "Nd is calculated as trivalent, with its 4f electrons held in the core, so their moment and levels are left out. Its PAW file is pslibrary's, regenerated with an added f projector that was set by agreement with VASP.", "The ground state's values with spin–orbit coupling are our DFT code's without it, plus the changes that VASP finds in r²SCAN, since our DFT code can't add it with our PAW files that hold 4f electrons in the core."], "caution": "Some of these results are doubtful; see the notes after them.", "structure": {"cell": {"a": 4.688, "c": 7.48}, "sites": [["Li", "1a", 0, 0, 0], ["Li", "2d", "1/3", "2/3", 0.146], ["Nd", "1b", 0, 0, 0.5], ["Bi", "2d", "1/3", "2/3", 0.7537]], "relaxed_in": "r²SCAN", "starting_structure": "a measured one from the Crystallography Open Database"}, "values": {"plasma_frequency_eV": 0.54, "rms_fermi_velocity_1e5_m_per_s": 3.15, "resistivity_times_mean_free_path_1e-16_ohm_m2": 574, "lowest_plasma_frequency_eV": 0.43, "highest_plasma_frequency_eV": 0.71, "resistivity_times_mean_free_path_along_best_axis_1e-16_ohm_m2": 396, "resistivity_times_mean_free_path_along_worst_axis_1e-16_ohm_m2": 740}, "ground_state": {"method": "r²SCAN", "program": "our DFT code", "energy_above_hull_meV_per_atom": 0, "magnetic_order_without_4f_moments": "none"}, "notes_on_the_results": {"notes": ["The plasma frequency is 0.43 eV in the ab plane and 0.71 along c, with a root mean square of 0.54.", "The resistivity times λ is 740 × 10⁻¹⁶ Ω m² in the ab plane and 396 along c, with a harmonic mean of 574.", "In this method it has few carriers, whose number rests on a slight overlap of the bands, so these figures are only rough.", "The remaining notes are on the crystal's structure and ground state.", "The ground state's bands, in r²SCAN, touch or overlap only slightly, and that functional can close a real gap.", "Spin–orbit coupling takes the ground state's density of states at the Fermi level from 0.03 to 0.09 per eV per atom."]}, "run_times": {"this_property": ["Our DFT code, r²SCAN single point with band energies, 2 runs (6 atoms, 450 k-points): 12 s (bands at 173 k-points) and 13 s (bands at 80 k-points) on 4 vCPUs (AMD EPYC).", "Our DFT code, r²SCAN single point with band energies, 3 runs (6 atoms, 450 k-points): from 7 s (bands at 320 k-points) to 8 s (bands at 506 k-points) on 16 vCPUs, summing to 22 s.", "BoltzTraP2, band interpolation and Boltzmann transport, 3 runs (6 atoms, 4 bands): from 4 s (80 irreducible k-points) to 5 s (506 irreducible k-points) on 4 vCPUs (AMD EPYC), summing to 13 s.", "Together these used 8.4 vCPU-minutes."]}}